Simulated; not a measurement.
{"formula": "GaGe4V20S40", "space_group": "I-4", "property": "band gap", "method": {"name": "HSE06, without phonons or spin–orbit coupling", "program": "dft", "known_error": "In our tests on 44 magnetic insulators of 3d metals, HSE06 missed the measured gap, mostly an edge of absorption, by 0.7 eV on average, and was usually too wide."}, "notes": ["Whether the gap is direct is left open, since the calculated cell is nearly 5 copies of a smaller one, whose bands it folds together.", "HSE06 can open a false gap in a magnetic chalcogenide, pnictide or intermetallic compound of V, Cr, Fe, Co or Ni that is really a metal, or make a real gap far too wide: in one of our tests three times the measured one.", "The remaining notes are on the crystal's structure and ground state.", "r²SCAN can choose the wrong magnetic order, or give one to a crystal that really has none."], "caution": "The crystal's structure or ground state is in some doubt; see the notes after the results.", "structure": {"cell": {"a": 15.483, "c": 9.738}, "sites": [["Ga", "2a", 0, 0, 0], ["Ge", "8g", 0.0982, 0.2995, 0.5001], ["V", "8g", 0.0108, 0.2576, 0.1074], ["V", "8g", 0.0418, 0.9171, 0.395], ["V", "8g", 0.0546, 0.3848, 0.8941], ["V", "8g", 0.1448, 0.2129, 0.8934], ["V", "8g", 0.1594, 0.6871, 0.394], ["S", "8g", 0.0019, 0.7508, 0.8744], ["S", "8g", 0.0089, 0.7557, 0.3679], ["S", "8g", 0.0454, 0.4071, 0.6341], ["S", "8g", 0.0487, 0.4001, 0.1265], ["S", "8g", 0.0516, 0.8979, 0.6288], ["S", "8g", 0.0544, 0.8924, 0.1389], ["S", "8g", 0.1478, 0.7053, 0.1338], ["S", "8g", 0.1509, 0.7004, 0.6275], ["S", "8g", 0.152, 0.1915, 0.6322], ["S", "8g", 0.1507, 0.1985, 0.1255]], "relaxed_in": "r²SCAN", "starting_structure": "a calculated one from the Materials Project"}, "values": {"band_gap_eV": 0.87, "gap_type": null, "least_direct_gap_eV": null}, "ground_state": {"method": "r²SCAN", "program": "dft", "energy_above_hull_meV_per_atom": 3, "band_gap_eV": 0.3, "magnetic_order": "ferrimagnetic", "kind_of_order_is_decided_in_this_method": false}, "notes_on_the_results": {"notes": ["The remaining notes are on the crystal's structure and ground state.", "The magnetic order is undecided, since the lowest states are too close to rank with confidence."]}, "run_times": {"this_property": ["HSE06 single point with band energies (65 atoms, 2×2×2 k-mesh, bands at 2 k-points, spin-polarised): 4.2 min on 32 vCPUs (Intel Xeon).", "PBEsol+U single point (65 atoms, 3 k-points, spin-polarised): 10 min on 4 vCPUs (Intel Xeon).", "PBEsol+U search for the lowest filling of the orbitals (65 atoms, 3 k-points, spin-polarised, light settings): 5.7 min on 16 vCPUs (AMD EPYC).", "PBEsol+U single point (65 atoms, 3 k-points, spin-polarised): 64 s on 4 vCPUs (Intel Xeon).", "HSE06 single point with band energies, with its SCF unconverged, 2 runs (65 atoms, 2×2×2 k-mesh, bands at 2 k-points, spin-polarised): 24 to 35 min each on 32 vCPUs (Intel Xeon).", "Together these used 36 vCPU-hours."]}}